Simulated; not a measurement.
{"formula": "Y5Pd2In", "space_group": "I4/mcm", "property": "a calculation that gave no result", "of": {"calculation": "magnetocrystalline anisotropy", "settings": {"functional": "r2SCAN", "self-consistent": false}}, "method": {"name": "magnetocrystalline anisotropy, for the crystal as relaxed in r²SCAN", "program": "dft"}, "caution": "The crystal's structure or ground state is in some doubt; see the notes after the results.", "structure": {"cell": {"a": 7.845, "c": 13.588}, "sites": [["Y", "4c", 0, 0, 0], ["Y", "16l", 0.1592, 0.6592, 0.1401], ["Pd", "8h", 0.3668, 0.8668, 0], ["In", "4a", 0, 0, 0.25]], "relaxed_in": "r²SCAN", "starting_structure": "a calculated one from the Alexandria database"}, "ground_state": {"method": "r²SCAN", "program": "dft", "energy_above_hull_meV_per_atom": 16, "magnetic_order": "ferromagnetic", "kind_of_order_is_decided_in_this_method": false}, "notes_on_the_results": {"notes": ["The anisotropy is not settled, since the spins' response to spin–orbit coupling could not be solved.", "The remaining notes are on the crystal's structure and ground state.", "The magnetic order is undecided, since a rougher run with opposed spins, which are slight within the atomic spheres, ended near or below parallel spins and wasn't followed up. DFT often gives a metal weak moments that the real one lacks, so this one's may not be real."]}, "run_times": {"this_calculation": ["r²SCAN single point with force-theorem magnetic anisotropy, stopped by an error, 2 runs (16 atoms, 5×5×5 k-mesh, spin-polarised): 90 s to 2.4 min each on 16 vCPUs."]}}